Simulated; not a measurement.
{"formula": "CaNbSbO6", "space_group": "P-31c", "property": "orbital make-up of the electronic states", "method": {"name": "r²SCAN, with Löwdin's projections of the states", "program": "our DFT code", "known_error": "In our tests on 61 crystals, our DFT code and VASP agreed within 0.05 eV on a centre and 1 point on a share nine times in ten, but another choice of orbitals often changes a share by 10 to 60% of itself, and typically moves a centre by 0.1 eV, or by 0.3 for an early metal's d and 0.7 for a metal's p."}, "notes": ["Our DFT code projects the states on free atoms' orbitals, made orthogonal by Löwdin's method, and our own script averages over energy, so counts and shares are approximate.", "A shell's centre is the mean energy of the middle 80% of its filled states, over all its element's atoms, and its marks are the means around their 10% and 90% points. Its count includes its share of the bonds, so a formally empty shell has one too.", "What a shell has below the lowest energy that is counted, as in the 2s bands of N, O and F, is left out, so its count can be short.", "Energies are from the valence-band top, and states are counted down to −12 eV, or −17 for Sb 5s. A shell may have gaps between its marks, so its centre is a mean and needn't be a level. Weight in a distant band can pull a mark far out, and the centre too.", "The shares of the highest filled and the lowest empty state are means over any states that are degenerate with them. Those within 0.3 eV can differ, since a flatter band nearby can outweigh that state.", "The rest of the states lies in shells that aren't named, such as most elements' outer s, or in no orbital, as between the atoms. Most metals' empty p shells aren't projected on, so their neighbours' counts and shares take in part of that weight.", "The empty d shell of Ca is projected on for the shares, and not for the counts.", "The d shell of Ca is wide enough to take in part of the neighbours' states, so its weight in the filled states can be too high.", "These states are calculated without spin–orbit coupling, which would split Sb 5p.", "The remaining notes are on the crystal's structure and ground state.", "In a wide-gap oxide of Ti, V, Nb, Ta, Mo or W, the gap in r²SCAN is typically 0 to 15% below the measured edge of absorption, by our tests."], "structure": {"cell": {"a": 5.291, "c": 9.946}, "sites": [["Ca", "2b", 0, 0, 0], ["Nb", "2c", "1/3", "2/3", 0.25], ["Sb", "2d", "2/3", "1/3", 0.25], ["O", "12i", 0.0016, 0.3717, 0.6413]], "relaxed_in": "r²SCAN", "starting_structure": "a calculated one from the Alexandria database"}, "values": {"filled_shells": {"Nb 4d": {"electrons_per_atom": 2.5, "centre_eV": -3.18, "lower_mark_eV": -4.8, "upper_mark_eV": -1.3}, "Sb 5s": {"electrons_per_atom": 0.7, "centre_eV": -7.14, "lower_mark_eV": -7.2, "upper_mark_eV": -5.4}, "Sb 5p": {"electrons_per_atom": 1.0, "centre_eV": -4.11, "lower_mark_eV": -4.6, "upper_mark_eV": -2.2}, "O 2p": {"electrons_per_atom": 5.0, "centre_eV": -1.77, "lower_mark_eV": -4.4, "upper_mark_eV": -0.3}}, "shares_within_0.3_eV_of_the_valence_band_top_percent": {"O 2p": 97, "Nb 4d": 1, "Ca 3d": 1, "the rest": 2}, "shares_within_0.3_eV_of_the_conduction_band_bottom_percent": {"Nb 4d": 55, "O 2p": 17, "Sb 5s": 16, "Ca 3d": 1, "the rest": 11}, "shares_of_the_highest_filled_state_percent": {"O 2p": 97, "Ca 3d": 1, "the rest": 1}, "shares_of_the_lowest_empty_state_percent": {"Nb 4d": 56, "Sb 5s": 18, "O 2p": 14, "the rest": 13}}, "ground_state": {"method": "r²SCAN", "program": "our DFT code", "energy_above_hull_meV_per_atom": 68, "magnetic_order": "none"}, "run_times": {"this_property": ["Our DFT code, r²SCAN single point with density of states, 2 runs (18 atoms, 108 k-points, 864-point k-mesh for the density of states): 15 to 27 s each on 16 vCPUs (AMD EPYC).", "Of these, the runs added for the analysis of the shells (methods run: r²SCAN) used 4.0 vCPU-minutes.", "Of these, the runs added for the analysis of the band edges (methods run: r²SCAN) used 7.2 vCPU-minutes.", "A calculation may also rest on runs that weren't added for it."]}}